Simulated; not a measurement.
{"formula": "Co4Al", "space_group": "I4/m", "property": "optical response and colour of a metal", "method": {"name": "r²SCAN", "program": "dft", "known_error": "In our tests on 21 metals, its reflectance near 633 nm missed the measured one by 4 percentage points in the median, but by 19 to 28 in copper, TiN and AuAl₂, and in an earlier test by 38 in VN."}, "notes": ["The spectrum is that of independent particles, without local fields or spin–orbit coupling. The free electrons' damping isn't calculated, but taken as 0.1 eV. The transitions between bands are smeared by 0.1 eV, and their lifetimes, which would smooth peaks and dips, are left out.", "A reflectance is a flat surface's at normal incidence, and the colour is that of its mirror reflection in daylight. They and ε are means over polarisations. The film is free-standing and has that mean ε, and the sunlight is AM1.5G. The sphere is far smaller than the wavelength, and a value for a range is a mean over photon energy.", "These are the figures of the magnetic order that is given, and can change much with that order. The plasma energy and colour can be far off if the moments are false.", "The lowest plasmon is taken as the first energy at which ε₁ rises through zero with an ε₂ under 2, or under 5 if that zero is sharp. The strongest peak of energy loss can lie far higher. Over 8 eV ε₁ often grazes zero, so the plasmon can be many eV wide, and another zero could have counted. Its energy hasn't been tested against measurement.", "The remaining notes are on the crystal's structure and ground state.", "r²SCAN puts the magnetic metals Cr, Fe and Co too low in energy beside many of their compounds, so one that has been made can seem unstable, most of all where that element is among its competing phases.", "r²SCAN can give a metal moments that are too large, or that the real one lacks, and can choose the wrong order."], "structure": {"cell": {"a": 5.594, "c": 3.628}, "sites": [["Co", "8h", 0.196, 0.4036, 0], ["Al", "2a", 0, 0, 0]], "relaxed_in": "r²SCAN", "starting_structure": "a calculated one from the Alexandria database"}, "values": {"unscreened_plasma_energy_of_free_electrons_eV": 6.33, "least_unscreened_plasma_energy_over_polarisations_eV": 6.14, "polarisation_of_plasmon_and_onset": "none, as they are those of the mean ε", "lowest_plasmon_eV": 18.9, "interband_onset_eV": null, "reflectance_percent": {"450 nm": 57, "550 nm": 57, "633 nm": 62, "650 nm": 63}, "permittivity_at_633_nm": {"ε1": -7.8, "ε2": 17}, "interband_ε2": {"0.5 eV": 49, "0.75 eV": 33, "1 eV": 26, "1.25 eV": 25, "1.5 eV": 23, "2 eV": 16, "3 eV": 11, "5 eV": 6.1}, "plasmonic_quality_−ε1/ε2_at_633_nm": 0.46, "colour_CIELAB": {"L*": 80, "a*": 2, "b*": 1, "C*": 2}, "sunlight_absorbed_by_an_opaque_piece_percent": 34, "daylight_through_a_10_nm_film_percent": 26, "width_of_hyperbolic_range_eV": 0.0, "absorption_of_a_small_sphere_in_water_um2_per_um3": {"400 to 700 nm": 18, "700 to 1350 nm": 4.8}, "mean_interband_ε2_from_800_to_2500_nm": 29}, "ground_state": {"method": "r²SCAN", "program": "dft", "energy_above_hull_meV_per_atom": 91, "magnetic_order": "ferromagnetic"}, "notes_on_the_results": {"notes": ["The free electrons' plasma energy is 6.33 eV (6.1 across c and 6.7 along c). The mean ε₁ first rises through zero at 5.50 eV, but with an ε₂ of 5.9 that is too damped to count as a plasmon. The lowest zero that is sharp, or has little loss, is the plasmon at 18.90 eV.", "Up to 8 eV, the mean ε₂ of the transitions between bands has a local peak of 7.2 at 6.3 eV. It is already over 1 at 0.3 eV, the lowest energy that is looked at, so no onset is given. A clear window, in which it stays under 1 just above the plasmon, is looked for only where the plasmon lies under 5 eV.", "At 633 nm, depending on the polarisation, it reflects 61% across c and 63% along c, a contrast of 2 points.", "The absorption of a small sphere of it in water has no strong, clear peak between 0.5 and 5 eV, but rises to 72 μm² per μm³ by 5 eV. The sphere's plasmon needs ε₁ near −3.5 and a small ε₂.", "From 7.57 eV to 7.63 eV, ε₁ is negative for one polarisation and positive for another. But to count as hyperbolic it has to be larger in size than ε₂ in both, and no such range is 0.05 eV wide. Within that stretch it comes nearest at 7.60 eV, where ε is −0.87 + 4.9i across c and 0.03 + 5.0i along c."]}, "run_times": {"this_property": ["r²SCAN single point with independent-particle optics (5 atoms, 2,048 k-points, 40 empty bands, spin-polarised): 25 min on 4 vCPUs (AMD EPYC)."]}}